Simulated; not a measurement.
{"formula": "BaSrTe4", "space_group": "P4/nbm", "property": "band gap under pressure", "method": {"name": "r²SCAN+rVV10, from cells of slightly less and more volume with the shape and atoms relaxed, at 0 K", "program": "dft", "known_error": "In our tests of r²SCAN on nine mostly stiff crystals without moments, the gap's dE/d ln V was on average 1.0 eV from the measured one and its dE/dP 7 meV per GPa, though a soft crystal's error per GPa can be many times that."}, "notes": ["The slopes leave out spin–orbit coupling, which can change them.", "The remaining notes are on the crystal's structure and ground state.", "Without spin–orbit coupling, a narrow gap in r²SCAN+rVV10 of a compound of Sb, Te, Hg or Tl can be too wide as well as too narrow."], "caution": "Some of these results are doubtful; see the notes after them.", "structure": {"origin_choice": 2, "cell": {"a": 7.109, "c": 8.662}, "sites": [["Ba", "2a", 0.25, 0.25, 0], ["Sr", "2b", 0.25, 0.25, 0.5], ["Te", "8m", 0.1113, 0.8887, 0.2623]], "relaxed_in": "r²SCAN+rVV10", "starting_structure": "a calculated one from the Alexandria database"}, "values": {"gap_slope_with_pressure_meV_per_GPa": -16.5, "gap_slope_with_log_volume_eV": 0.58, "least_direct_gap_slope_with_log_volume_eV": 1.71, "hydrostatic_bulk_modulus_GPa": 34.8}, "ground_state": {"method": "r²SCAN+rVV10", "program": "dft", "energy_above_hull_meV_per_atom": 14, "band_gap_eV": 0.63, "band_gap_with_spin_orbit_eV": 0.58, "magnetic_order": "none"}, "notes_on_the_results": {"notes": ["With 2% less and more volume (steps of 0.02 in ln V), and the shape and atoms relaxed, the pressure changes by +0.73 and −0.66 GPa, which is a bulk modulus of 34.8 GPa. Each 1% of volume changes a by 0.28% and c by 0.43%.", "The r²SCAN+rVV10 gap changes by −11 meV when squeezed and by +12 meV when stretched, so dE/d ln V is 0.58 eV and dE/dP is −16.5 meV per GPa.", "The least direct gap changes by −36 meV when squeezed and by +33 meV when stretched, so its dE/d ln V is 1.71 eV and its dE/dP is −49.2 meV per GPa.", "A slope of under 1 eV in the volume is within the method's error, so even its sign is unsure."]}, "run_times": {"this_property": ["r²SCAN+rVV10 relaxation in a fixed cell, 5 runs (12 atoms, 96 k-points): from 8 s (1 step) to 14 s (3 steps) on 16 vCPUs (AMD EPYC), summing to 57 s.", "r²SCAN+rVV10 single point with band energies, 3 runs (12 atoms, bands at 22 k-points): from 9 s (64 k-points) to 9 s (54 k-points) on 16 vCPUs (AMD EPYC), summing to 27 s.", "Together these used 22 vCPU-minutes."]}}